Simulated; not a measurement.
{"formula": "CaFeSi2O6", "space_group": "C2/c", "property": "relaxed structure and ground state", "method": {"name": "rVV10", "program": "VASP 6.6.1", "in_general": "The crystal is relaxed with density functional theory in VASP, a plane-wave PAW code, using rVV10, a nonlocal van der Waals functional, with spin. DFT starts from a learned potential's guess (PET-MAD or PET-OMat) where that lies near the starting structure, and from the starting structure too where the guess goes far. A few collinear magnetic orders are tried wherever a moment survives, and the relaxation keeps the starting symmetry unless such an order lowers it. All this is at 0 K, for perfectly ordered crystals, without zero-point energy, spin–orbit coupling or a Hubbard U. VASP gives the energies, forces and stresses, and our own optimiser moves the atoms and the cell, with the stress corrected for the finite cutoff.", "caveats": ["This functional's exchange is a GGA's, which makes a magnetic insulator's gap far too narrow, or closes it. In our test rev-vdW-DF2 gave NiCl₂ 1.0 eV, where HSE06 gave 4.2."]}, "notes": ["This functional's exchange is a GGA's, which makes a magnetic insulator's gap far too narrow, or closes it. In our test rev-vdW-DF2 gave NiCl₂ 1.0 eV, where HSE06 gave 4.2."], "caution": "Some of these results are doubtful; see the notes after them.", "structure": {"cell": {"a": 10.019, "b": 8.938, "c": 5.234, "beta": 103.42}, "sites": [["Ca", "4e", 0, 0.1954, 0.25], ["Fe", "4e", 0, 0.5818, 0.25], ["Si", "8f", 0.2106, 0.0966, 0.7676], ["O", "8f", 0.123, 0.4043, 0.1558], ["O", "8f", 0.1339, 0.2512, 0.6691], ["O", "8f", 0.1484, 0.025, 0.0156]], "relaxed_in": "rVV10", "starting_structure": "a measured one from the Crystallography Open Database", "before_relaxation": {"space_group": "C2/c", "cell": {"a": 9.845, "b": 9.029, "c": 5.245, "beta": 104.78}, "sites": [["Ca", "4e", 0, 0.1997, 0.25], ["Fe", "4e", 0, 0.5925, 0.25], ["Si", "8f", 0.2122, 0.0924, 0.7675], ["O", "8f", 0.1196, 0.4099, 0.1523], ["O", "8f", 0.1372, 0.2464, 0.6768], ["O", "8f", 0.1499, 0.0197, 0.0074]]}}, "values": {"volume_Å3_per_atom": 11.4, "density_g_per_cm3": 3.61, "formation_energy_eV_per_atom": -2.652, "band_gap_eV": 0.25, "least_direct_gap_eV": 0.25, "magnetic_order": "ferromagnetic", "net_spin_moment_μB_per_formula_unit": 4.0, "largest_atomic_spin_moment_μB": 3.4}, "measured": ["Measured at 298 K: a = 9.845 Å, b = 9.029 Å, c = 5.245 Å and β = 104.78° (Redhammer, American Mineralogist, 2006; COD 9010072). The relaxed volume is 1.1% larger. In the measured cell, the relaxed fractional coordinates put every atom within 0.10 Å of its measured place."], "notes_on_the_results": {"notes": ["Relaxed CaFeSi₂O₆: space group C2/c, 20 atoms in the primitive cell, 11.40 Å³ per atom, 3.61 g/cm³", "Neighbours: Ca has 8 O at 2.34 to 2.66 Å. Fe has 6 O (2 at 2.11, 2 at 2.14 and 2 at 2.20 Å) [FeO₆ octahedron, angles 84 to 93°]. Si has 4 O at 1.61 to 1.71 Å [SiO₄ tetrahedron, angles 103 to 118°]. O1 has 1 Si at 1.62 Å, 2 Fe at 2.14 and 2.20 Å and 1 Ca at 2.35 Å. O2 has 1 Si at 1.61 Å, 1 Fe at 2.11 Å and 1 Ca at 2.34 Å. O3 has 2 Si at 1.69 and 1.71 Å (134° apart) and 2 Ca at 2.62 and 2.66 Å. The shortest Fe–Fe distance is 3.00 Å, Si–Si 3.14 Å, Ca–Si 3.15 Å, Ca–Fe 3.29 Å and Fe–Si 3.33 Å.", "Formation energy: −2.652 eV per atom, from fcc Ca (space group Fm-3m), ferromagnetic bcc Fe (space group Im-3m), Si (space group Fd-3m) and O₂ molecules.", "Magnetism: undecided, since the lowest states are too close to rank with confidence. One has opposed spins and no net moment, and the results here are for another, which is ferromagnetic, with a net moment of 4.00 μB per formula unit (μ₀M = 0.409 T). The moments within atomic spheres, whose radii are about 0.4 of each atom's shortest bond and so grow with it, are Fe 3.40, O1 0.07, O2 0.04 μB.", "No state is clearly lower than this one, of those found from 11 collinear starts. On the structure relaxed from parallel spins, rougher runs with fewer k-points give the states these energies in meV per Fe, by the share of Fe–Fe pairs that are opposed: none at 3.00 Å and all at 5.91 Å, −5.9; none at 3.00 Å and half at 5.91 Å, −2.1; parallel, 0; half at 3.00 Å and half at 5.91 Å, +62; all at 3.00 Å and none at 5.91 Å, +121. With the full k-points, and relaxed only where that promised a gain, the best other state lies 3.8 meV per Fe lower. That is within these runs' error, and here parallel spins are shown. The gap depends on the order: in rVV10 and on the same k-points, the other state, with opposed spins and no net moment, has a gap that is 0.05 eV wider. The list leaves out further states, from +64 up.", "Band gap (rVV10): 0.25 eV, direct, at the zone-boundary point k = (1, 0, 0). Both edges belong to the minority spin. Here k is in the reciprocal axes of the conventional cell."]}, "run_times": {"this_calculation": ["VASP, rVV10 single point, 19 runs: from 42 s (20 atoms, 40 k-points, light settings) to 8.3 min (40 atoms, 54 k-points, spin-polarised) on 32 vCPUs, summing to 77 min.", "The learned potential PET-OMat, finite-difference Hessian to precondition DFT's relaxation (20 atoms): 10 s on 4 vCPUs (AMD EPYC).", "VASP, rVV10 relaxation (20 atoms, 45 k-points, spin-polarised, 6 steps): 13 min on 32 vCPUs (Intel Xeon).", "VASP, rVV10 single point with band energies (20 atoms, 108 k-points, bands at 200 k-points, spin-polarised): 16 min on 32 vCPUs (AMD EPYC).", "Together these used 57 vCPU-hours."]}}